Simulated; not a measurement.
{"formula": "MgHfRuPt", "space_group": "F-43m", "property": "Bader charges", "method": {"name": "r²SCAN, with Bader's analysis of the density", "program": "our DFT code", "known_error": "In our tests on over 100 crystals, our DFT code's and VASP's mean charges of an element differed by 0.01 e in the median, and by about 0.3 e at most, in perchlorates, where our DFT code's match a calculation with all the electrons."}, "notes": ["A Bader charge is not an oxidation state: in a salt it's usually smaller, and in an alloy it also counts how the atoms share the space.", "Our own script averages the atoms' charges, and gives any maximum of the density on a bond between two like atoms of a non-metal or metalloid to those atoms.", "Electrons between the atoms, as in an electride, count as an atom's unless the density has a maximum there.", "The values leave out spin–orbit coupling."], "values": {"mean_charges_e": {"Mg": 1.6, "Hf": 1.72, "Ru": -1.27, "Pt": -2.06}, "mean_basin_volumes_Å3": {"Mg": 5.1, "Hf": 12.5, "Ru": 21.7, "Pt": 25.4}}, "structure": {"cell": {"a": 6.372}, "sites": [["Mg", "4a", 0, 0, 0], ["Hf", "4b", 0.5, 0.5, 0.5], ["Ru", "4c", 0.25, 0.25, 0.25], ["Pt", "4d", 0.75, 0.75, 0.75]], "relaxed_in": "r²SCAN", "starting_structure": "a calculated one from the Alexandria database"}, "ground_state": {"method": "r²SCAN", "program": "our DFT code", "energy_above_hull_meV_per_atom": 69, "magnetic_order": "none"}, "notes_on_the_results": {"notes": ["The remaining notes are on the crystal's structure and ground state.", "Spin–orbit coupling takes the ground state's density of states at the Fermi level from 0.10 to 0.07 per eV per atom."]}, "run_times": {"this_property": ["Our DFT code, r²SCAN single point with Bader charges (4 atoms, 15×15×15 k-mesh): 17 s on 4 vCPUs (AMD EPYC)."]}}